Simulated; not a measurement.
{"material": "I4/mcm Hf₂Si(211) on P6₃/mmc Tm(0001)", "family": "joints between two conductors", "design": {"substrate": "Tm", "film": "Hf2Si", "fit": 1}, "method": "One abrupt interface between two stoichiometric slabs in vacuum, at 0 K, with the film strained to the substrate. Indices are on the axes of each space group's standard setting. Each crystal was relaxed beforehand in r²SCAN+rVV10 in VASP. The learned potential PET-MAD ranked its faces and endings, and with D3 chose the arrangement, and but for magnetic metals and some other magnets set the film's thinning and inner displacements and each slab's far face, which DFT holds as they are. r²SCAN+rVV10 in our DFT code (PAW, 480 eV, dipole correction) relaxed up to 6 Å on each side of the interface, and the same atoms of each slab alone, for up to three pairs of endings. The values are those of the pair with the highest work of separation less the cost of its two cuts, which is the potential's less what the bare slabs gain in DFT.", "check_against_measurements": {"summary": "The works were compared with published values for 30 pairs. The 6 pairs of solid elements, whose values rest on estimated surface energies, were 0.27 J/m² off (root mean square), but the 24 of a metal on a carbide, nitride or boride, mostly measured as liquid drops and then raised by 28% (the median by which the solid metals' calculated surface energies exceed their liquids' measured surface tensions), were 1.3 J/m² too high on average, and their differences hardly beat predicting none (1.15 against 1.26 J/m²). The work functions of 41 faces, nearly all of elements, were 0.31 eV off, and 0.11 eV too low on average. Works between other compounds, and the distance, are unchecked. About a fifth of the library was added after this comparison: most of its magnets, ordered alloys and semimetals, every crystal of over 24 atoms, and those with Pr, Nd or a noble gas.", "properties": {"work of separation": {"bar": "missed, with an error in a change of 1.18 J/m², against a bar of 0.45 and 1.44 for predicting no change", "least_change_taken_as_resolved": "1.45 J/m²"}, "contact potential": {"bar": "missed, with an error in a change of 0.41 eV, against a bar of 0.30 and 0.82 for predicting no change", "least_change_taken_as_resolved": "0.45 eV"}}}, "known_limit": "Where our DFT code holds a lanthanide's 4f shell in the core, it uses pslibrary's PAW files with an added f projector. That projector was set by agreement with VASP, so a repeat in VASP isn't wholly independent.", "warnings": ["The 4f electrons of Tm are held in the core, as for a trivalent atom, by pslibrary's PAW files with an added f projector that was set by agreement with VASP.", "Nothing tests how far the two crystals would react in time, or whether this interface could be grown. Other faces, endings or oxygen contents can give very different values."], "substrate": {"formula": "Tm", "space_group": "P6_3/mmc", "lattice_lengths_A": [3.548, 3.548, 5.491], "face": "(0001)", "cells_in_the_ending": 1, "outer_planes_before_relaxing": "Tm, Tm at 2.7 Å", "bare_work_function_eV": 3.42}, "film": {"formula": "Hf2Si", "space_group": "I4/mcm", "lattice_lengths_A": [6.538, 6.538, 5.157], "face": "(211)", "cells_in_the_ending": 1, "outer_planes_before_relaxing": "HfSi, Hf₂ at 0.6 Å, HfSi at 1.2 Å, HfSi at 2.7 Å", "on_the_relaxed_bare_face": "each element's outermost atom lies at a depth of 0.0 Å for Si and 0.4 Å for Hf", "note": "The lattice lengths are the unstrained crystal's, and the bare levels the strained film's.", "bare_work_function_eV": 4.21}, "fit": "3 cells of Hf₂Si(211) on 12 of Tm(0001), with [1-31] along [1-210], in 130.8 Å² and 150 atoms; the film is strained by +2.4% and −1.7% in the plane and −0.1% along its normal", "values": {"work_of_separation_J_per_m2": 2.98, "shortest_distance_across_A": 2.74, "contact_potential_eV": 0.79}, "standard_errors": {}, "definitions": {"work_of_separation_J_per_m2": "The energy to part the interface into two relaxed slabs, with the film still strained.", "shortest_distance_across_A": "The shortest distance between an atom of the substrate and one of the film.", "contact_potential_eV": "The film's work function less the substrate's, on the bare faces that join."}, "search": ["the learned potential PET-MAD, with D3's dispersion, relaxed 32 placings, and has a work of separation of 2.94 J/m² for this one", "Tm ends, before relaxing and in one cell of its face, in Tm, Tm at 2.7 Å", "Hf₂Si ends, before relaxing and in one cell of its face, in HfSi, Hf₂ at 0.6 Å, HfSi at 1.2 Å, HfSi at 2.7 Å", "the potential has no spin, and was given Y in place of Tm"], "other_endings": [], "bonding": "shortest distance across 2.74 Å (Si–Tm, the film's atom first); contacts within 1.17 times their covalent radii and 0.7 Å of both atoms' shortest: Si–Tm 7.6 per nm² at 2.74–3.27 Å, Hf–Tm 18.3 per nm² at 3.03–3.81 Å", "structure": {"cell_A": [[-5.322, -9.218, 0.0], [10.644, -6.145, 0.0], [0.0, 0.0, 38.4]], "symbols": "Tm Tm Tm Tm Tm Tm Tm Tm Tm Tm Tm Tm Tm Tm Tm Tm Tm Tm Tm Tm Tm Tm Tm Tm Tm Tm Tm Tm Tm Tm Tm Tm Tm Tm Tm Tm Tm Tm Tm Tm Tm Tm Tm Tm Tm Tm Tm Tm Tm Tm Tm Tm Tm Tm Tm Tm Tm Tm Tm Tm Si Hf Hf Hf Hf Si Si Hf Hf Hf Hf Si Si Hf Hf Hf Hf Si Si Hf Hf Hf Hf Si Si Hf Hf Hf Hf Si Si Hf Hf Hf Hf Si Si Hf Hf Hf Hf Si Si Hf Hf Hf Hf Si Si Hf Hf Hf Hf Si Si Hf Hf Hf Hf Si Si Hf Hf Hf Hf Si Si Hf Hf Hf Hf Si Si Hf Hf Hf Hf Si Si Hf Hf Hf Hf Si Si Hf Hf Hf Hf Si", "substrate_atoms": 60, "positions_from_the_learned_potential_A": [[0.0, -8.21, 6.61], [-1.77, -7.17, 9.39], [-0.0, -8.19, 12.29], [-1.85, -7.27, 15.16], [-0.04, -8.05, 18.09], [-1.77, -5.13, 6.61], [7.1, -10.24, 9.39], [-1.77, -5.12, 12.29], [7.07, -10.27, 15.11], [-2.2, -5.38, 18.03], [5.32, -11.28, 6.61], [3.55, -10.24, 9.39], [5.32, -11.27, 12.29], [3.6, -10.15, 15.17], [5.01, -10.8, 18.54], [3.55, -8.21, 6.61], [1.77, -7.17, 9.39], [3.55, -8.19, 12.29], [1.72, -7.13, 15.13], [3.56, -7.83, 17.89], [1.77, -5.13, 6.61], [0.0, -4.1, 9.39], [1.77, -5.12, 12.29], [-0.08, -4.16, 15.27], [2.01, -5.03, 18.28], [0.0, -2.06, 6.61], [8.87, -7.17, 9.39], [-0.0, -2.05, 12.29], [8.94, -7.16, 15.27], [-0.19, -2.54, 18.49], [7.1, -8.21, 6.61], [5.32, -7.17, 9.39], [7.1, -8.19, 12.29], [5.37, -7.12, 15.03], [7.04, -8.3, 17.91], [5.32, -5.13, 6.61], [3.55, -4.1, 9.39], [5.32, -5.12, 12.29], [3.56, -4.1, 15.2], [5.58, -5.14, 17.77], [3.55, -2.06, 6.61], [1.77, -1.03, 9.39], [-1.77, -11.27, 12.29], [1.75, -1.12, 15.33], [-1.37, -11.38, 18.41], [-3.55, -8.21, 6.61], [5.32, -13.32, 9.39], [-3.55, -8.19, 12.29], [5.32, -13.24, 15.37], [-3.7, -8.39, 18.31], [8.87, -5.13, 6.61], [7.1, -4.1, 9.39], [3.55, -14.34, 12.29], [1.87, -13.28, 15.13], [8.84, -5.27, 18.39], [1.77, -11.28, 6.61], [0.0, -10.24, 9.39], [1.77, -11.27, 12.29], [-0.01, -10.24, 15.22], [1.9, -11.11, 17.88], [1.6, -1.3, 31.79], [4.81, -12.6, 31.43], [-2.87, -7.97, 31.14], [-1.03, -2.3, 31.09], [7.19, -10.98, 30.74], [5.25, -15.16, 30.62], [-1.72, -6.38, 29.22], [1.66, -1.26, 28.99], [4.58, -11.03, 28.68], [6.35, -13.52, 28.58], [9.31, -6.87, 28.26], [7.33, -10.98, 27.97], [5.72, -9.42, 26.7], [-1.57, -6.37, 26.46], [-3.96, -8.94, 26.14], [8.47, -9.39, 26.01], [6.08, -11.96, 25.68], [9.43, -6.85, 25.44], [-2.8, -7.32, 24.16], [5.84, -9.4, 23.9], [-1.84, -4.78, 23.56], [5.25, -14.45, 23.52], [-2.44, -9.87, 23.18], [6.25, -11.91, 22.92], [4.62, -10.4, 21.56], [-2.63, -7.27, 21.39], [0.22, -0.55, 21.06], [7.4, -10.32, 20.89], [5.01, -12.97, 20.75], [-2.36, -9.77, 20.49], [1.6, -9.49, 31.79], [-0.51, -5.43, 31.43], [2.45, -6.94, 31.14], [-1.03, -10.49, 31.09], [1.86, -3.81, 30.74], [-0.07, -7.99, 30.62], [3.6, -5.36, 29.22], [1.66, -9.46, 28.99], [-0.75, -3.86, 28.68], [1.03, -6.35, 28.58], [-1.33, -8.92, 28.26], [2.01, -3.81, 27.97], [0.4, -2.25, 26.7], [3.75, -5.34, 26.46], [1.36, -7.91, 26.14], [3.15, -2.22, 26.01], [0.76, -4.79, 25.68], [-1.21, -8.9, 25.44], [2.51, -6.33, 24.15], [0.53, -2.23, 23.92], [3.46, -3.78, 23.6], [-0.06, -7.3, 23.46], [2.86, -8.89, 23.1], [0.92, -4.76, 22.92], [-0.7, -3.12, 21.52], [2.57, -6.43, 21.34], [0.26, -8.88, 21.1], [2.05, -3.2, 20.97], [-0.27, -5.69, 20.65], [2.93, -9.05, 20.31], [6.92, -8.47, 31.79], [4.81, -4.41, 31.43], [7.77, -5.92, 31.14], [4.29, -9.47, 31.09], [1.86, -12.0, 30.74], [5.25, -6.96, 30.62], [3.6, -13.55, 29.22], [6.98, -8.43, 28.99], [4.58, -2.83, 28.68], [6.35, -5.32, 28.58], [3.99, -7.89, 28.26], [2.01, -12.01, 27.97], [0.4, -10.45, 26.7], [3.75, -13.54, 26.46], [6.68, -6.89, 26.14], [3.15, -10.41, 26.01], [6.08, -3.76, 25.68], [4.11, -7.87, 25.44], [7.81, -5.3, 24.19], [0.52, -10.44, 23.91], [3.47, -11.98, 23.59], [5.23, -6.31, 23.43], [8.19, -7.84, 23.14], [6.2, -3.75, 22.94], [-0.75, -11.38, 21.56], [7.89, -5.32, 21.47], [5.49, -7.84, 20.9], [2.05, -11.53, 20.95], [4.89, -4.71, 20.71], [8.33, -7.74, 20.37]], "relaxed_positions_A": [[0.0, -8.21, 6.61], [-1.77, -7.17, 9.39], [0.0, -8.19, 12.29], [-1.87, -7.26, 15.01], [-0.03, -8.11, 17.76], [-1.77, -5.13, 6.61], [7.1, -10.24, 9.39], [-1.77, -5.12, 12.29], [7.07, -10.27, 14.97], [-2.22, -5.38, 17.8], [5.32, -11.28, 6.61], [3.55, -10.24, 9.39], [5.32, -11.27, 12.29], [3.59, -10.18, 15.04], [5.08, -10.78, 18.31], [3.55, -8.21, 6.61], [1.77, -7.17, 9.39], [3.55, -8.19, 12.29], [1.75, -7.13, 14.99], [3.57, -7.91, 17.63], [1.77, -5.13, 6.61], [0.0, -4.1, 9.39], [1.77, -5.12, 12.29], [-0.06, -4.17, 15.16], [2.02, -5.08, 18.02], [0.0, -2.06, 6.61], [8.87, -7.17, 9.39], [0.0, -2.05, 12.29], [8.94, -7.19, 15.11], [-0.22, -2.55, 18.26], [7.1, -8.21, 6.61], [5.32, -7.17, 9.39], [7.1, -8.19, 12.29], [5.35, -7.16, 14.88], [7.03, -8.29, 17.66], [5.32, -5.13, 6.61], [3.55, -4.1, 9.39], [5.32, -5.12, 12.29], [3.58, -4.1, 15.01], [5.51, -5.17, 17.47], [3.55, -2.06, 6.61], [1.77, -1.03, 9.39], [-1.77, -11.27, 12.29], [1.75, -1.11, 15.17], [-1.36, -11.41, 18.17], [-3.55, -8.21, 6.61], [5.32, -13.32, 9.39], [-3.55, -8.19, 12.29], [5.3, -13.25, 15.34], [-3.64, -8.42, 18.07], [8.87, -5.13, 6.61], [7.1, -4.1, 9.39], [3.55, -14.34, 12.29], [1.85, -13.31, 14.96], [8.85, -5.34, 18.11], [1.77, -11.28, 6.61], [0.0, -10.24, 9.39], [1.77, -11.27, 12.29], [0.02, -10.25, 15.08], [1.93, -11.25, 17.64], [1.6, -1.27, 31.49], [4.82, -12.57, 31.13], [-2.87, -7.94, 30.84], [-1.03, -2.27, 30.79], [7.19, -10.95, 30.44], [5.25, -15.13, 30.32], [-1.72, -6.36, 28.92], [1.66, -1.24, 28.69], [4.58, -11.0, 28.38], [6.35, -13.49, 28.28], [9.32, -6.84, 27.96], [7.33, -10.96, 27.67], [5.72, -9.4, 26.41], [-1.57, -6.34, 26.17], [-3.96, -8.91, 25.84], [8.47, -9.36, 25.71], [6.08, -11.93, 25.38], [9.43, -6.82, 25.14], [-2.8, -7.29, 23.87], [5.85, -9.38, 23.6], [-1.85, -4.75, 23.25], [5.27, -14.42, 23.22], [-2.44, -9.84, 22.9], [6.23, -11.88, 22.62], [4.63, -10.38, 21.27], [-2.67, -7.24, 21.09], [0.23, -0.54, 20.78], [7.4, -10.3, 20.59], [4.99, -12.97, 20.45], [-2.36, -9.75, 20.21], [1.6, -9.46, 31.49], [-0.51, -5.4, 31.13], [2.45, -6.92, 30.84], [-1.03, -10.46, 30.79], [1.87, -3.78, 30.44], [-0.07, -7.96, 30.32], [3.6, -5.33, 28.92], [1.66, -9.43, 28.69], [-0.74, -3.83, 28.38], [1.03, -6.32, 28.28], [-1.33, -8.89, 27.96], [2.01, -3.79, 27.67], [0.4, -2.23, 26.41], [3.76, -5.32, 26.17], [1.36, -7.89, 25.84], [3.15, -2.19, 25.71], [0.76, -4.76, 25.38], [-1.21, -8.87, 25.14], [2.51, -6.3, 23.86], [0.53, -2.2, 23.62], [3.46, -3.76, 23.28], [-0.06, -7.27, 23.16], [2.88, -8.85, 22.82], [0.91, -4.74, 22.61], [-0.71, -3.1, 21.23], [2.56, -6.37, 21.06], [0.25, -8.83, 20.76], [2.04, -3.19, 20.66], [-0.3, -5.66, 20.34], [2.96, -9.01, 20.06], [6.92, -8.44, 31.49], [4.82, -4.38, 31.13], [7.78, -5.89, 30.84], [4.29, -9.44, 30.79], [1.87, -11.97, 30.44], [5.25, -6.94, 30.32], [3.6, -13.53, 28.92], [6.98, -8.41, 28.69], [4.58, -2.81, 28.38], [6.35, -5.3, 28.28], [3.99, -7.87, 27.96], [2.01, -11.98, 27.67], [0.4, -10.42, 26.41], [3.76, -13.51, 26.17], [6.68, -6.86, 25.84], [3.15, -10.38, 25.71], [6.08, -3.74, 25.38], [4.11, -7.85, 25.14], [7.82, -5.27, 23.89], [0.52, -10.41, 23.61], [3.47, -11.95, 23.28], [5.24, -6.28, 23.12], [8.2, -7.8, 22.85], [6.19, -3.72, 22.63], [-0.75, -11.34, 21.25], [7.89, -5.27, 21.18], [5.51, -7.8, 20.6], [2.05, -11.48, 20.66], [4.88, -4.68, 20.41], [8.35, -7.71, 20.07]], "largest_force_eV_per_A": 0.03}, "run_times": ["structure search with the learned potential PET-MAD and D3 (150 atoms): 199 s on 16 vCPUs (Intel Xeon).", "r²SCAN+rVV10 relaxation of a slab in our DFT code, 3 runs (60 to 150 atoms): 153 to 1,297 s each on 16 vCPUs (Intel Xeon).", "r²SCAN+rVV10 single point of a slab in our DFT code (150 atoms): 491 s on 60 vCPUs (AMD EPYC).", "r²SCAN+rVV10 single point of a slab in our DFT code, 2 runs (60 to 90 atoms): 171 to 172 s each on 16 vCPUs (Intel Xeon)."]}